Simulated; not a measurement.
{"formula": "ZrTiSb", "space_group": "I4/mmm", "property": "orbital make-up of the electronic states", "method": {"name": "r²SCAN, with Löwdin's projections of the states", "program": "our DFT code", "known_error": "In our tests on 61 crystals, our DFT code and VASP agreed within 0.05 eV on a centre and 1 point on a share nine times in ten, but another choice of orbitals often changes a share by 10 to 60% of itself, and typically moves a centre by 0.1 eV, or by 0.3 for an early metal's d and 0.7 for a metal's p."}, "notes": ["Our DFT code projects the states on free atoms' orbitals, made orthogonal by Löwdin's method, and our own script averages over energy, so counts and shares are approximate.", "A shell's centre is the mean energy of the middle 80% of its filled states, over all its element's atoms, and its marks are the means around their 10% and 90% points. Its count includes its share of the bonds, so a formally empty shell has one too.", "Energies are from the Fermi level, and states are counted down to −17 eV. A shell may have gaps between its marks, so its centre is a mean and needn't be a level. Weight in a distant band can pull a mark far out, and the centre too.", "Densities of states are of both spins, and are converged to about 5%, except beside narrow peaks and in dips. Those at the Fermi level are averaged over about 0.1 eV, so beside a steep edge they take in its tail.", "The rest of the states lies in shells that aren't named, such as most elements' outer s, or in no orbital, as between the atoms. Most metals' empty p shells aren't projected on, so their neighbours' counts and shares take in part of that weight.", "These states are calculated without spin–orbit coupling, which would split Sb 5p."], "caution": "The crystal's structure or ground state is in some doubt; see the notes after the results.", "values": {"filled_shells": {"Zr 4d": {"electrons_per_atom": 3.3, "centre_eV": -2.15, "lower_mark_eV": -5.9, "upper_mark_eV": -0.5}, "Ti 3d": {"electrons_per_atom": 3.0, "centre_eV": -1.48, "lower_mark_eV": -4.1, "upper_mark_eV": -0.4}, "Sb 5s": {"electrons_per_atom": 1.5, "centre_eV": -10.6, "lower_mark_eV": -11.2, "upper_mark_eV": -9.0}, "Sb 5p": {"electrons_per_atom": 3.7, "centre_eV": -3.97, "lower_mark_eV": -5.5, "upper_mark_eV": -2.6}}, "states_at_the_fermi_level_per_eV_per_atom": 0.43, "mean_states_per_eV_per_atom_in_ranges_from_the_fermi_level": {"−1.5 to 0 eV": 0.86, "−0.3 to 0 eV": 0.5, "0 to 0.3 eV": 0.66, "0 to 1.5 eV": 0.81}, "shares_at_the_fermi_level_percent": {"Ti 3d": 53, "Zr 4d": 38, "Sb 5p": 4, "the rest": 5}, "states_at_the_fermi_level_per_eV_per_atom_of_its_element": {"Zr 4d": 0.49, "Ti 3d": 0.69, "Sb 5s": 0.004, "Sb 5p": 0.053}}, "structure": {"cell": {"a": 4.001, "c": 15.495}, "sites": [["Zr", "4e", 0, 0, 0.1775], ["Ti", "4c", 0, 0.5, 0], ["Sb", "4e", 0, 0, 0.3688]], "relaxed_in": "r²SCAN", "starting_structure": "a calculated one from the Open Quantum Materials Database"}, "ground_state": {"method": "r²SCAN", "program": "our DFT code", "energy_above_hull_meV_per_atom": 0, "magnetic_order": "antiferromagnetic"}, "notes_on_the_results": {"notes": ["Within 1.5 eV of the Fermi level the density of states, per eV and atom and averaged over about 0.1 eV, is highest (1.42) at −1.15 eV. It stays above half of that from −1.43 to −0.63 eV. Within 1.5 eV of the Fermi level it is lowest (0.41) at −0.05 eV.", "The remaining notes are on the crystal's structure and ground state.", "Only some starts reach its moments, and DFT often gives such a metal moments that the real one lacks, so this one's may not be real.", "In its magnetic order, a distortion strains the crystal by up to 0.5% and shifts atoms by up to 0.02 Å, which is averaged out in the structure that is given."]}, "run_times": {"this_property": ["Our DFT code, r²SCAN single point with density of states (12 atoms, 405 k-points, 2,601-point k-mesh for the density of states, spin-polarised): 10 min on 16 vCPUs (AMD EPYC)."]}}